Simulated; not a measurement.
{"material": "amorphous Lu₀.₇Zr₀.₃O₁.₆₅ on monolayer MoSe₂", "family": "amorphous insulators on monolayer channels", "design": {"channel": "MoSe2", "host": "Lu", "guest": "Zr", "share": 0.3, "nitrogen": 0}, "what": "band alignment of amorphous Lu₀.₇Zr₀.₃O₁.₆₅ and monolayer MoSe₂, as the mean of 16 stacks", "method": "A stack is periodic, with one perfect trigonal prismatic sheet of 12 formula units between the two faces of a film of the insulator. The film was melted and quenched alone by the learned potential PET-MAD, with every mass set to 25 u, and four hydrogens on each face, which extra anions balance (two H₂O in an oxide). Restraints kept it within 21 Å, the anions apart, and each hydrogen on an anion near its face. That potential, with D3's dispersion, laid the sheet on the film and set the stack's height. Then r²SCAN+rVV10 relaxed its atoms for up to about eight steps at Γ, and r²SCAN at one other k-point lined up the sheet and the film's middle by the potentials at their atoms. The insulator's edges are medians over 6 cells of the glass alone, which PET-MAD quenched and r²SCAN relaxed. They are from PBE0 with 1/ε∞ of exact exchange, in one snapshot of PET-MAD's zero-point and 300 K vibrations. The sheet is cut from the 2H crystal, as r²SCAN+rVV10 relaxes that. Its edges are the free sheet's in HSE06, each moved as spin–orbit coupling moves r²SCAN's. The code is our DFT code, but for the crystal, the spin–orbit shifts and the glass's ε∞, which are VASP's. The optical permittivity is from r²SCAN in VASP.", "check_against_measurements": {"summary": "This method failed its check, against 20 barriers for holes by photoemission on MoS₂ and WS₂ of one or more layers. A change of insulator was 1.31 eV off (root mean square), where 0.5 was allowed and predicting no change gives 1.28. The values were 1.0 eV off, and the worst, one each of TiO₂ and ZnO, 2.5 eV. Three changes of channel on silica were 0.95 eV off, against 0.57. Six conduction edges by internal photoemission were from 0.4 eV too low to 1.4 eV too high. These figures are from before hydrogen was tethered to the anions in the melt. The channel's gap, which the barrier for electrons subtracts, is unchecked, as are the density, the permittivity and the bonds.", "properties": {}}, "caveats": ["The barriers rest on the dipoles of the film's faces, which the potential and the assumed amount of hydrogen set, and the standard errors leave that out. The potential feels no long-range field, and nothing keeps a film unpolarised. So a stack's barriers are for the film's middle, between faces whose own can differ by 2 eV. An insulator that is grown on a sheet may meet it quite differently, and its screening of the sheet's gap isn't included.", "A stack has a gap if r²SCAN gives it over 0.3 eV at its one k-point. The others are averaged in, and the mean is unsound if they are the majority.", "By our own rule, a cell is partly crystallised if its cations' strongest Bragg peak is over half a perfect crystal's. Glassy ones have 0.15 to 0.4 of it, and some lie between.", "The hybrid's gaps of these glasses can miss those of real films by about 2 eV either way. Silica's is 9.9 eV against a measured 8.9 (Afanas'ev and Stesmans, 2000).", "The quick quench leaves defects in some films, such as molecules of water, or silicon with under four anions."], "percent_of_stacks_with_a_gap": 100.0, "channel_gap_ev": 1.799, "values": {"electron_barrier_ev": 2.535, "hole_barrier_ev": 1.491, "insulator_gap_ev": 5.824, "density_g_cm3": 8.096, "optical_permittivity": 3.914}, "standard_errors_of_sampling": {"electron_barrier_ev": 0.095, "hole_barrier_ev": 0.099, "insulator_gap_ev": 0.068, "density_g_cm3": 0.049, "optical_permittivity": 0.024}, "standard_deviation_between_stacks_ev": 0.343, "with_the_glass_edges_from": {"r2scan": {"electron_barrier_ev": 1.99, "hole_barrier_ev": 0.38}, "hse06": {"electron_barrier_ev": 2.294, "hole_barrier_ev": 1.205}, "dielectric_dependent_pbe0_at_rest": {"electron_barrier_ev": 2.661, "hole_barrier_ev": 1.646}}, "partly_crystallised_but_counted_with_the_rest": {"stacks": "1 of 16", "cells_of_the_glass": "1 of 6"}, "estimate_for_four_sheets": {"how": "No such stack was calculated. Four free sheets' edges are placed by the potentials at their outermost sheet's atoms, in the monolayer's line-up. They are from a 6×6 k-mesh, which can widen the gap by about 0.1 eV.", "electron_barrier_ev": 2.574, "hole_barrier_ev": 1.712, "channel_gap_ev": 1.539}, "definitions": "The barrier for holes is the channel's valence edge less the insulator's, and that for electrons is the insulator's conduction edge less the channel's. By our own rule, the glass's valence edge passes over one filled level for every 20 anions, which in oxides usually puts it 0.2 to 0.7 eV under the highest, and with nitrogen can put it further. Its conduction edge passes over up to as many empty levels that are spread over fewer than ten atoms.", "run_times": ["r²SCAN and HSE06 on the channel in our DFT code, 2 runs (3 to 12 atoms): 10 to 58 s each on 16 vCPUs (AMD EPYC).", "melt, quench and vibrations of the glass with PET-MAD, 6 runs (98 atoms): 1,719 to 1,880 s each on 4 vCPUs (AMD EPYC).", "r²SCAN relaxation of the glass in our DFT code, 6 runs (98 atoms): 248 to 1,108 s each on 16 vCPUs (AMD EPYC, Intel Xeon).", "levels of the glass in our DFT code, once with HSE06 and twice with dielectric-dependent PBE0, 6 runs (98 atoms): 368 to 1,515 s each on 16 vCPUs (AMD EPYC, Intel Xeon).", "melt and quench of the film with PET-MAD, 16 runs (126 atoms): 690 to 2,438 s each on 4 vCPUs (AMD EPYC, Intel Xeon).", "relaxation of the sheet on the film with PET-MAD and D3, 16 runs (162 atoms): 338 to 727 s each on 4 vCPUs (AMD EPYC).", "r²SCAN+rVV10 relaxation of the stack in our DFT code, 16 runs (162 atoms): 112 to 568 s each on 16 vCPUs (AMD EPYC, Intel Xeon)."]}